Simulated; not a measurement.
{"title": "an adsorbed PtO taking O from the terrace, and leaving as PtO₂, on Pt(111) with 1 O on the cell's terrace", "sort": "a metal adatom's uptake of a ligand, and its desorption", "process": "chemical etching, by neutral molecules or atoms in a vacuum, with no ions, light or solvent", "equation": "*PtO + *O → PtO₂(g)", "notation": "A star marks an atom or group that is bound to the metal, and (g) one molecule in the gas. The adatom is written with every ligand that touches it, whether or not that also touches the terrace.", "surface": "Pt(111), with one Pt adatom as *PtO, and 1 further O on the terrace in each cell (0.9 per nm²). A learned potential relaxed 240 arrangements, and DFT 3 of the lowest that have just those ligands on the adatom, a further O near it and a whole terrace. The lowest that kept those ligands and the terrace in DFT began the search for paths. But the energies count from a form that r²SCAN+rVV10 puts about 0.26 eV lower. It came from a later check, which compared the minima that DFT had already met with any new ones that a learned potential proposed and DFT relaxed, with the further O at any distance. Another may be lower still.", "series": [{"series": "A metal's adatom takes a ligand from the terrace and desorbs (the element that it takes: O; the atoms of that element that it already has: 1; its other ligands, which are O atoms: 0; the atoms of that element on the cell's terrace: 1)", "what_changes": "the metal and its face", "here": "Pt on Pt(111)"}, {"series": "A metal's adatom takes a ligand from the terrace and desorbs (the metal and its face: Pt on Pt(111); the atoms of that element that it already has: 1; its other ligands, which are O atoms: 0; the atoms of that element on the cell's terrace: 1)", "what_changes": "the element that it takes", "here": "O"}, {"series": "A metal's adatom takes a ligand from the terrace and desorbs (the metal and its face: Pt on Pt(111); the element that it takes: O; its other ligands, which are O atoms: 0; the atoms of that element on the cell's terrace: 1)", "what_changes": "the atoms of that element that it already has", "here": 1}, {"series": "A metal's adatom takes a ligand from the terrace and desorbs (the metal and its face: Pt on Pt(111); the element that it takes: O; the atoms of that element that it already has: 1; its other ligands, which are O atoms: 0)", "what_changes": "the atoms of that element on the cell's terrace", "here": 1}], "method": {"slab": "The slab was cut from the bulk crystal, with 4 atomic layers. The lowest 2 are held at the bulk's places. For this record DFT relaxed all but the 32 held atoms of the slab's 67 (Pt₆₅O₂), in a periodic cell of 11.10 by 11.10 Å at 120° (1.07 nm²) that is 22.5 Å high.", "dft": "Plane-wave PAW DFT, with a cutoff of 570 eV (around which the plane waves fade out), a 3×3 mesh of k-points centred on Γ, Gaussian smearing of 0.2 eV and a dipole correction. Each gas is one molecule in a box, at the same cutoff. Structures were converged on r²SCAN+rVV10's own forces, to 0.03 eV/Å unless a doubt says otherwise, by our optimiser, in which a learned potential only chooses the next point. Each energy is then a single point with a search for lower electronic states, magnetic ones included. The values in rev-vdW-DF2 and RPBE are such single points on r²SCAN+rVV10's structures, and not those methods' own minima or saddles. RPBE has no dispersion term, so can put a state that dispersion binds, as it does a large adsorbed molecule, far too high.", "search": "Paths were searched with the potential PET-MAD (PET-MAD-S 1.6, learned from r²SCAN without spin), with D3(BJ) added. From 2 choices of reacting atoms it relaxed 95 poses with the bonds half made, tried to climb from 2 of them to saddles, and drove the bonds from 10 other starts, and found 10 paths, repeats included. The choices were of these sorts: with O pulled along the terrace; with O pulled off the terrace. 3 of the lowest paths were then tried in DFT. The record gives the lowest, preferring those without side reactions. Each saddle has a negative curvature in DFT, and was followed down on both sides. A lower path, or another reaction altogether, may exist. Beside those counts, a second search from 22 new starts, with another learned potential, offered DFT one further path. A further search with the first potential set a terrace's O down all around the group, and pulled it in from 3 places where it came to rest. That gave no path, or none that looked clearly better, for DFT to follow. The path leaves out a move of over 1 Å on the terrace. So a learned potential tried 267 hops, turns and uptakes, in search of a whole route, with any minima that the terrace's symmetry or an exchange of like atoms relates taken as one. DFT sized 1 route, by a few steps of relaxation at new minima, and across the proposed modes of new saddles.", "zero_point_terms": "They are harmonic, from the vibrations of 8 atoms at and around the reacting bonds, with all the others held.", "warnings": "The optimiser's points go through the program's interface for dynamics, which can warn of a trajectory's energy whenever the search jumps to an unrelated structure. A real change of electronic state at a given structure shows against its single point, and is then listed as a doubt."}, "known_errors": ["This sort of step hasn't been checked against measurements. In a related check of 14 measured bonds of H, O, Cl and I atoms to metals, r²SCAN+rVV10 overbound by a mean 12% (28% in the four with a halogen), where RPBE erred by 5%.", "In 25 such steps whose site and path were searched again, from other seeds and harder, the barrier moved by a mean 0.09 eV (16%). It fell by 0.1 to 0.2 eV in four, and rose by 0.1 to 0.5 eV in six. ", "Energies are electronic ones, extrapolated to no smearing, with no zero-point, thermal or entropy terms and no spin–orbit coupling. They hold for this slab and coverage, and the slab's size wasn't varied for this case.", "The adatom stands for one that a step edge, an ion or earlier etching has supplied, and the cost of making it isn't included. Real metals often etch through a thicker reacted layer, or as dimers and trimers, which weren't calculated."], "doubts": ["Some of these results are doubtful; see the notes after them."], "reacting_bonds": {"mechanism_searched": "The adatom binds one more O, which may also stay bound to the terrace. The path ends at the adsorbed PtO₂, if that has a minimum, and the desorption is then given only as an energy.", "bonds_to_form": ["Pt65–O67"], "bonds_free_to_break_or_stay": ["Pt64–O67", "Pt63–O67"]}, "outcome": "One saddle was found on the path. The step's largest rise is from the surface before the step to the products apart. The barrier counts from before a move of 2.7 Å to the path's start, whose own saddle wasn't located. At the path's end the new ligand is on 2 terrace atoms.", "values": [{"quantity": "barrier", "definition": "The energy of the saddle less that of the surface before the step. The path itself starts 0.27 eV above the latter, and no saddle between those two was converged.", "eV": {"r²SCAN+rVV10": 1.02, "rev-vdW-DF2": 0.96, "RPBE": 0.98}, "agreement": "The slab's 2 methods with dispersion span 0.06 eV, or 6% of r²SCAN+rVV10's value.", "zero_point_term_to_add_eV": {"r²SCAN+rVV10": -0.04}}, {"quantity": "reverse barrier", "definition": "The energy of the saddle less that of the path's end.", "eV": {"r²SCAN+rVV10": 0.34, "rev-vdW-DF2": 0.36, "RPBE": 0.35}, "agreement": "The slab's 2 methods with dispersion span 0.02 eV, or 6% of r²SCAN+rVV10's value.", "zero_point_term_to_add_eV": {"r²SCAN+rVV10": -0.02}}, {"quantity": "largest rise", "definition": "Each method's own largest rise from one state to a later one, between the reactants and the products, among the states that it calculated. In r²SCAN+rVV10 it's from the surface before the step to the products apart.", "eV": {"r²SCAN+rVV10": 3.27, "rev-vdW-DF2": 2.65, "RPBE": 1.59}, "agreement": "The slab's 2 methods with dispersion span 0.62 eV, or 19% of r²SCAN+rVV10's value.", "zero_point_term_to_add_eV": {"r²SCAN+rVV10": -0.03}}, {"quantity": "reaction energy", "definition": "The energy of the products apart less that of the surface before the step. It's negative where the step releases energy. The surface after was relaxed from this path's end, and may not be in its lowest form.", "eV": {"r²SCAN+rVV10": 3.27, "rev-vdW-DF2": 2.65, "RPBE": 1.59}, "agreement": "The slab's 2 methods with dispersion agree on the sign, and span 0.62 eV, or 19% of r²SCAN+rVV10's value. RPBE, without dispersion, has the same sign as r²SCAN+rVV10.", "zero_point_term_to_add_eV": {"r²SCAN+rVV10": -0.03}}, {"quantity": "reaction energy before anything leaves", "definition": "The energy of the path's end less that of the surface before the step. The path's end may not be the adsorbed product's lowest form.", "eV": {"r²SCAN+rVV10": 0.68, "rev-vdW-DF2": 0.6, "RPBE": 0.63}, "agreement": "The slab's 2 methods with dispersion agree on the sign, and span 0.08 eV, or 12% of r²SCAN+rVV10's value. RPBE, without dispersion, has the same sign as r²SCAN+rVV10.", "zero_point_term_to_add_eV": {"r²SCAN+rVV10": -0.02}}, {"quantity": "desorption energy of what leaves", "definition": "The energy of the products apart less that of the path's end. It includes the surface's relaxation afterwards, and no barrier to it was searched for. The path's end may not be the adsorbed product's lowest form.", "eV": {"r²SCAN+rVV10": 2.59, "rev-vdW-DF2": 2.05, "RPBE": 0.97}, "agreement": "The slab's 2 methods with dispersion agree on the sign, and span 0.54 eV, or 21% of r²SCAN+rVV10's value. RPBE, without dispersion, has the same sign as r²SCAN+rVV10.", "zero_point_term_to_add_eV": {"r²SCAN+rVV10": -0.01}}, {"quantity": "reaction energy to the lowest adsorbed product found", "definition": "The energy of the lowest adsorbed product of a separate search, to which no path was calculated, less that of the surface before the step. In it the adatom is on 4 terrace atoms, and has O at 1.87 Å (on 1 terrace atom) and O at 1.88 Å (on 1 terrace atom).", "eV": {"r²SCAN+rVV10": -0.21, "rev-vdW-DF2": -0.19, "RPBE": -0.02}, "agreement": "The slab's 2 methods with dispersion agree on the sign, and span 0.02 eV, or 10% of r²SCAN+rVV10's value."}, {"quantity": "desorption energy from the lowest adsorbed product found", "definition": "The energy of the products apart less that of this adsorbed product. No barrier to it was searched for.", "eV": {"r²SCAN+rVV10": 3.48, "rev-vdW-DF2": 2.84, "RPBE": 1.61}, "agreement": "The slab's 2 methods with dispersion agree on the sign, and span 0.64 eV, or 18% of r²SCAN+rVV10's value. RPBE, without dispersion, has the same sign as r²SCAN+rVV10."}], "rate_constants": {"about": "log₁₀ of rates in s⁻¹ over one saddle at one site, by harmonic transition-state theory. Each takes its method's energies, and r²SCAN+rVV10's quantum vibrations of the atoms that the zero-point terms cover, with those under 50 cm⁻¹ raised to that. The spread is that of the methods with dispersion. It isn't the whole error, since tunnelling, other paths, anharmonic motion and the other atoms' entropy are left out. None is given where a barrier is too low for the theory, or from a molecule that the method binds by under 3kT. They haven't been checked against measurements, and aren't rates of growth or etching.", "tables": [{"of": "From the surface before the step over the saddle. The products lie above this saddle, so the whole step can be far slower.", "rates": [{"celsius": 25, "log10_per_second": {"r²SCAN+rVV10": -3.5, "rev-vdW-DF2": -2.6, "RPBE": -2.9}, "spread_in_decades": 0.9}, {"celsius": 250, "log10_per_second": {"r²SCAN+rVV10": 3.8, "rev-vdW-DF2": 4.3, "RPBE": 4.2}, "spread_in_decades": 0.5}, {"celsius": 600, "log10_per_second": {"r²SCAN+rVV10": 7.7, "rev-vdW-DF2": 8.0, "RPBE": 7.9}, "spread_in_decades": 0.3}]}, {"of": "Backwards from the path's end over the saddle.", "rates": [{"celsius": 25, "log10_per_second": {"r²SCAN+rVV10": 7.3, "rev-vdW-DF2": 7.0, "RPBE": 7.1}, "spread_in_decades": 0.3}, {"celsius": 250, "log10_per_second": {"r²SCAN+rVV10": 9.7, "rev-vdW-DF2": 9.5, "RPBE": 9.6}, "spread_in_decades": 0.2}, {"celsius": 600, "log10_per_second": {"r²SCAN+rVV10": 11.0, "rev-vdW-DF2": 10.9, "RPBE": 10.9}, "spread_in_decades": 0.1}]}]}, "notes": ["In rev-vdW-DF2 the atoms' moments differ much from r²SCAN+rVV10's in the saddle and the path's end.", "In RPBE the atoms' moments differ much from r²SCAN+rVV10's in the saddle and the path's end."], "states": {"about": "All of these are r²SCAN+rVV10's, unless a key names another method. An atom's number is its place in the cell, and a bonded neighbour is any atom within about 1.3 times the sum of the covalent radii, which at a saddle can be a mere contact. Energies count from the surface before the step, with any arriving gas far away. An imaginary wavenumber is from DFT's curvature along a direction that the optimiser's model gave, so its size is a lower limit. Atoms' moments are Hirshfeld's. Where a molecule has no bound empty level, its LUMO is a state of its box. A d band's centre is taken from 10 eV below the Fermi level to 5 eV above. The dipole is the whole cell's, and is positive where its positive end is on top.", "in_order": [{"state": "the surface before the step", "is": "a minimum", "energy_eV": 0.0, "lengths_Å": {"Pt65–O67": 5.61, "Pt64–O67": 3.44, "Pt63–O67": 2.03}, "bonded_neighbours_Å": {"Pt63": "O67 2.03, 9 Pt at 2.70 to 2.96", "Pt64": "9 Pt at 2.75 to 2.83", "Pt65": "O66 1.73, Pt49 2.53, Pt53 2.53, Pt52 2.53", "O67": "Pt59 2.02, Pt63 2.03, Pt58 2.03"}, "bader_charges_e": {"Pt63": 0.22, "Pt64": -0.04, "Pt65": 0.55, "O67": -0.74}, "work_function_eV": 6.36, "d_band_centres_from_the_fermi_level_eV": {"Pt63": -2.74, "Pt64": -2.44, "Pt65": -3.04}, "dipole_e_Å": -0.32}, {"state": "the path's start", "is": "a minimum", "energy_eV": 0.27, "lengths_Å": {"Pt65–O67": 3.26, "Pt64–O67": 2.01, "Pt63–O67": 2.0}, "other_bonds_since_the_reactants": "Pt52–O67 formed, and Pt58–O67 and Pt59–O67 parted"}, {"state": "the saddle", "is": "a saddle", "energy_eV": 1.02, "lengths_Å": {"Pt65–O67": 2.38, "Pt64–O67": 2.03, "Pt63–O67": 2.46}, "angles_deg": {"Pt64–O67–Pt65": 110, "Pt63–O67–Pt65": 149}, "imaginary_wavenumber_per_cm": 290, "bonded_neighbours_Å": {"Pt63": "9 Pt at 2.71 to 2.95", "Pt64": "O67 2.03, 9 Pt at 2.72 to 2.98", "Pt65": "O66 1.75, Pt49 2.56, Pt52 2.61, Pt53 2.67", "O67": "Pt64 2.03, Pt52 2.04"}, "bader_charges_e": {"Pt63": 0.07, "Pt64": 0.22, "Pt65": 0.64, "O67": -0.76}, "moments_muB": {"cell": -0.28, "Pt63": -0.06, "Pt64": -0.02, "Pt65": 0.44, "O67": -0.02}, "work_function_eV": 6.2, "dipole_e_Å": -0.23, "other_bonds_since_the_reactants": "Pt52–O67 formed, and Pt58–O67 and Pt59–O67 parted"}, {"state": "the path's end", "is": "a minimum", "energy_eV": 0.68, "lengths_Å": {"Pt65–O67": 1.96, "Pt64–O67": 2.15, "Pt63–O67": 3.0}, "bonded_neighbours_Å": {"Pt63": "9 Pt at 2.68 to 2.94", "Pt64": "O67 2.15, 9 Pt at 2.76 to 2.94", "Pt65": "O66 1.74, O67 1.96, Pt49 2.58, Pt52 2.67, Pt53 2.75", "O67": "Pt65 1.96, Pt52 2.06, Pt64 2.15"}, "bader_charges_e": {"Pt63": -0.02, "Pt64": 0.16, "Pt65": 0.79, "O67": -0.76}, "moments_muB": {"cell": -1.19, "Pt63": -0.02, "Pt64": -0.05, "Pt65": 0.26, "O67": 0.02}, "work_function_eV": 6.13, "dipole_e_Å": -0.19, "other_bonds_since_the_reactants": "Pt52–O67 formed, and Pt58–O67 and Pt59–O67 parted"}, {"state": "the surface after the step", "is": "a minimum", "bonded_neighbours_Å": {"Pt63": "9 Pt at 2.78 to 2.79", "Pt64": "9 Pt at 2.78 to 2.79"}, "bader_charges_e": {"Pt63": -0.05, "Pt64": -0.05}, "work_function_eV": 5.82, "dipole_e_Å": 0.0}, {"state": "the leaving gas", "is": "a molecule of PtO₂", "lengths_Å": {"Pt65–O67": 1.69}, "bonded_neighbours_Å": {"Pt65": "O67 1.69, O66 1.69", "O67": "Pt65 1.69"}, "bader_charges_e": {"Pt65": 1.16, "O67": -0.58}, "homo_lumo_gap_eV": {"r²SCAN+rVV10": 2.08}}]}, "structures": {"about": "Positions in Å of the reacting groups and the atoms that hold them, with the vacuum along +z. The minima and saddles are r²SCAN+rVV10's. The slab is periodic in its plane, so two bonded atoms may be printed a cell apart.", "the path's start": "Pt49 -0.07 6.45 12.84; Pt52 1.50 4.05 12.95; Pt53 2.88 6.45 12.81; Pt63 0.00 1.44 12.83; Pt64 -1.52 4.03 12.84; Pt65 1.42 5.89 14.78; O66 1.44 6.07 16.49; O67 -0.07 3.13 13.90", "the saddle": "Pt49 -0.07 6.52 12.79; Pt52 1.53 4.02 12.75; Pt53 2.85 6.49 12.86; Pt63 0.01 1.56 12.81; Pt64 -1.44 4.12 12.85; Pt65 1.23 5.61 14.80; O66 1.66 6.47 16.26; O67 0.07 3.64 14.12", "the path's end": "Pt49 -0.07 6.58 12.75; Pt52 1.47 3.98 12.80; Pt53 2.85 6.51 12.83; Pt63 0.00 1.55 12.74; Pt64 -1.39 4.14 12.88; Pt65 1.15 5.68 14.83; O66 1.67 6.82 16.05; O67 0.15 4.06 14.38"}, "notes_on_the_results": {"doubts": ["The single point of the lowest adsorbed product has a force of 0.14 eV/Å, where the run that made its structure had 0.02. That run had no spin, and the single point has moments.", "The program warned of the electronic state or energy of the surface before the step (unconfirmed nonmagnetic state).", "The program warned of the electronic state or energy of the path's start (unconfirmed state).", "The program warned of the electronic state or energy of the saddle (unconfirmed state).", "The program warned of the electronic state or energy of the path's end (unconfirmed state).", "The program warned of the electronic state or energy of the surface after the step (unconfirmed state)."]}, "run_times": ["search for an adatom's site with the learned potential PET-MAD and D3(BJ), 2 runs (67 atoms): 504 to 574 s each on 16 vCPUs (AMD EPYC).", "r²SCAN+rVV10 relaxation, with the learned potential PET-MAD choosing the steps, 10 runs (64 to 67 atoms): 140 to 4,756 s each on 16 vCPUs (AMD EPYC, AMD EPYC 9755, Intel Xeon).", "r²SCAN+rVV10 single point, with a search for lower electronic states, 15 runs (64 to 67 atoms): 1,447 to 5,982 s each on 16 vCPUs (AMD EPYC, AMD EPYC 9755, Intel Xeon).", "r²SCAN+rVV10 relaxations of a molecule in the DFT code, from several shapes and spins (3 atoms): 3,274 s on 8 vCPUs (AMD EPYC).", "search for the step's paths with the learned potential PET-MAD and D3(BJ) (67 atoms): 572 s on 16 vCPUs (AMD EPYC).", "starts for a second search with the learned potential PET-MAD and D3(BJ) (67 atoms): 251 s on 8 vCPUs (AMD EPYC).", "searches for saddles and their ends with a learned potential, and not DFT, 6 runs (67 atoms): 14 to 113 s each on one shared H100.", "single points on a second search's paths with the learned potential PET-MAD and D3(BJ) (67 atoms): 38 s on 4 vCPUs (AMD EPYC).", "r²SCAN+rVV10 search for saddles and their ends in the DFT code, with the learned potential PET-MAD choosing the steps, 2 runs (67 atoms): 2,141 to 4,952 s each on 16 vCPUs (AMD EPYC).", "r²SCAN+rVV10 relaxation of a molecule in the DFT code, with the learned potential PET-MAD choosing the steps, 2 runs (3 atoms): 22 to 23 s each on 8 vCPUs (AMD EPYC).", "r²SCAN+rVV10 single point of a molecule in the DFT code, with a search for lower electronic states, 2 runs (3 atoms): 64 to 81 s each on 8 vCPUs (AMD EPYC, Intel Xeon).", "rev-vdW-DF2 single point of a molecule in the DFT code, with a search for lower electronic states (3 atoms): 32 s on 8 vCPUs (Intel Xeon).", "RPBE single point of a molecule in the DFT code, with a search for lower electronic states (3 atoms): 18 s on 8 vCPUs (Intel Xeon).", "rev-vdW-DF2 single point, with a search for lower electronic states, 2 runs (67 atoms): 586 to 779 s each on 16 vCPUs (AMD EPYC, AMD EPYC 9755).", "RPBE single point, with a search for lower electronic states, 2 runs (67 atoms): 323 to 661 s each on 16 vCPUs (AMD EPYC, AMD EPYC 9755).", "rev-vdW-DF2 single points on 3 structures in the DFT code, with a search for lower electronic states (67 atoms): 1,230 s on 16 vCPUs (AMD EPYC).", "RPBE single points on 3 structures in the DFT code, with a search for lower electronic states (67 atoms): 4,276 s on 16 vCPUs (Intel Xeon).", "r²SCAN+rVV10 force constants by finite differences in the DFT code, 4 runs (64 to 67 atoms): 2,516 to 5,581 s each on 16 vCPUs (AMD EPYC 9755, Intel Xeon).", "r²SCAN+rVV10 force constants by finite differences in the DFT code (3 atoms): 98 s on 8 vCPUs (Intel Xeon).", "search for paths from an adatom's other sides with the learned potential PET-MAD and D3(BJ) (67 atoms): 854 s on 16 vCPUs (AMD EPYC).", "relaxations with a learned potential, and not DFT (67 atoms): 1 s on one shared H100.", "r²SCAN+rVV10 rough relaxation of a proposed saddle across its mode in the DFT code, with the learned potential PET-MAD choosing the steps, 3 runs (67 atoms): 2,522 to 3,454 s each on 16 vCPUs (AMD EPYC 9755).", "r²SCAN+rVV10 rough relaxation of a proposed minimum in the DFT code, with the learned potential PET-MAD choosing the steps, 2 runs (67 atoms): 2,778 to 2,904 s each on 16 vCPUs (AMD EPYC 9755)."]}